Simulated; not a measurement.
{"formula": "Sc6GeSe2S3", "space_group": "C2/m", "property": "optical response and colour of a metal", "method": {"name": "r²SCAN", "program": "dft", "known_error": "In our tests on 21 metals, its reflectance near 633 nm missed the measured one by 4 percentage points in the median, but by 19 to 28 in copper, TiN and AuAl₂, and in an earlier test by 38 in VN."}, "notes": ["The spectrum is that of independent particles, without local fields or spin–orbit coupling. The free electrons' damping isn't calculated, but taken as 0.1 eV. The transitions between bands are smeared by 0.1 eV, and their lifetimes, which would smooth peaks and dips, are left out.", "A reflectance is a flat surface's at normal incidence, and the colour is that of its mirror reflection in daylight. They and ε are means over polarisations. The film is free-standing and has that mean ε, and the sunlight is AM1.5G. The sphere is far smaller than the wavelength, and a value for a range is a mean over photon energy. The dip is the lowest clear local minimum from 390 to 750 nm, and its place is only rough.", "The lowest plasmon is taken as the first energy at which ε₁ rises through zero with an ε₂ under 2, or under 5 if that zero is sharp. The strongest peak of energy loss can lie far higher. Over 8 eV ε₁ often grazes zero, so the plasmon can be many eV wide, and another zero could have counted. Its energy hasn't been tested against measurement."], "values": {"unscreened_plasma_energy_of_free_electrons_eV": 3.94, "least_unscreened_plasma_energy_over_polarisations_eV": 3.77, "polarisation_of_plasmon_and_onset": "none, as they are those of the mean ε", "lowest_plasmon_eV": 18.74, "interband_onset_eV": null, "reflectance_percent": {"450 nm": 32, "550 nm": 31, "633 nm": 27, "650 nm": 26}, "permittivity_at_633_nm": {"ε1": 3.3, "ε2": 6.1}, "dip_in_reflectance": {"wavelength_nm": 680, "reflectance_percent": 25}, "interband_ε2": {"0.5 eV": 51, "0.75 eV": 22, "1 eV": 8.1, "1.25 eV": 4.8, "1.5 eV": 4.0, "2 eV": 6.2, "3 eV": 7.4, "5 eV": 6.6}, "colour_CIELAB": {"L*": 62, "a*": -2, "b*": -2, "C*": 3}, "sunlight_absorbed_by_an_opaque_piece_percent": 51, "daylight_through_a_10_nm_film_percent": 50, "width_of_hyperbolic_range_eV": 0.0, "absorption_of_a_small_sphere_in_water_um2_per_um3": {"400 to 700 nm": 20, "700 to 1350 nm": 18}, "mean_interband_ε2_from_800_to_2500_nm": 16}, "structure": {"cell": {"a": 6.552, "b": 11.351, "c": 6.547, "beta": 109.47}, "sites": [["Sc", "4i", 0.2336, 0, 0.7381], ["Sc", "8j", 0.2475, 0.1602, 0.2627], ["Ge", "2a", 0, 0, 0], ["Se", "4g", 0, 0.3334, 0], ["S", "2d", 0, 0.5, 0.5], ["S", "4h", 0, 0.1701, 0.5]], "relaxed_in": "r²SCAN", "starting_structure": "a calculated one from the Alexandria database"}, "ground_state": {"method": "r²SCAN", "program": "dft", "energy_above_hull_meV_per_atom": 22, "magnetic_order": "none"}, "notes_on_the_results": {"notes": ["The free electrons' plasma energy is 3.94 eV (4.1 at 47° from a, 4.0 along b and 3.8 at 27° from c). The mean ε₁ first rises through zero at 1.67 eV, but with an ε₂ of 4.5 that is too damped to count as a plasmon. With such a loss a zero counts only if its width is under a fifth of its energy, and this one's width is 0.57 eV. The lowest zero that is sharp, or has little loss, is the plasmon at 18.74 eV.", "Up to 8 eV, the mean ε₂ of the transitions between bands has local peaks of 7.7 at 2.5 eV and 7.3 at 6.1 eV. It is already over 1 at 0.3 eV, the lowest energy that is looked at, so no onset is given. A clear window, in which it stays under 1 just above the plasmon, is looked for only where the plasmon lies under 5 eV.", "Between 0.5 and 5 eV, a small sphere of it in water absorbs with its most prominent peak at 1.50 eV, where its cross-section for each volume is 36 μm² per μm³ and ε is −3.2 + 4.1i for the polarisation that absorbs most. The sphere's plasmon needs ε₁ near −3.5 and a small ε₂.", "From 7.69 eV to 7.97 eV, ε₁ is negative for one polarisation and positive for another, and that is the widest of several such stretches. But to count as hyperbolic it has to be larger in size than ε₂ in both, and no such range is 0.05 eV wide. Within that stretch it comes nearest at 7.85 eV, where ε is −0.24 + 6.1i at 12° from a and 0.23 + 5.7i at 31° from c."]}, "run_times": {"this_property": ["r²SCAN single point with independent-particle optics (12 atoms, 288 k-points, 144-point k-mesh for the optics, 163 bands, k·p interpolation between the k-points): 41 s on 16 vCPUs (AMD EPYC)."]}}